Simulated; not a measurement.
{"reaction": "ZnMe(GeH3) → ZnMe + GeH3", "what": "Loss of GeH3 from (germyl)(methyl)zinc as a radical, in the gas", "ligands": {"Me": "methyl", "GeH3": "germyl"}, "about": "Each species is calculated as one uncharged molecule in vacuum, in its lowest form found, whatever its form in a real solid, liquid or vapour. Molecules are chosen to fill series, and some have never been made.", "series": ["Loss of X from ZnMeX as a radical, in the gas"], "method": {"program": "The DFT code, in Gaussian basis sets, with all electrons and scalar relativity (X2C).", "structures": "Shapes, conformers and spins were searched with the learned potential OrbMol-v2. The lowest few of each spin were then relaxed in PBE0-D3(BJ), which also gave the harmonic vibrations. That used x2c-TZVPPall on C and H, and the energies' basis on other atoms.", "energies": "Single points on those structures, each with a search for lower electronic states, in x2c-TZVPPall (quadruple zeta from K on) with added diffuse functions, and with no counterpoise correction. Open shells are unrestricted, and so is a singlet where that lowers it. Each species has the spin that is lowest in ωB97M-V, which is the main method. ωB97M(2) is a double hybrid.", "CCSD(T)": "On restricted Hartree–Fock orbitals, in x2c-TZVPPall, plus MP2's change on going to x2c-QZVPPall with added diffuse functions. Hf to Hg instead have cc-pwCVTZ-PP and cc-pwCVQZ-PP, with core potentials. The valence is correlated, with any shells just under it, and the rest is frozen. It isn't extrapolated to a complete basis.", "thermal_terms": "An ideal gas at 1 bar, of rigid rotors with PBE0-D3(BJ)'s unscaled harmonic vibrations. The entropy of modes under about 100 cm⁻¹ is damped by Grimme's formula. Only one conformer counts, so entropies and free energies of floppy molecules are rough. All the methods share these terms, and the spin–orbit shift.", "charges_and_bond_orders": "Intrinsic charges and spin populations come from the DFT code's own form of intrinsic atomic orbitals, and bond orders are Wiberg–Mayer indices in similar orbitals.", "spin_orbit_coupling": "Only degenerate radicals' first-order lowering is counted, from their PBE0 orbitals, or for a free atom from the DFT code's built-in PBE atom."}, "check_against_measurements": "On 36 measured main-group bond enthalpies (nearly all to H, halogens or alkyls, and none of them to Ga or In), ωB97M-V is off by a mean of 10 kJ/mol (3.1%), and passes the marks that were set beforehand. Its changes between like molecules are 18% off, and 40 of the 40 clear ones have the right sign. The other methods' mean errors are PBE0-D3(BJ) 4.7% on 39, r²SCAN-D4 5.4% on 39, ωB97M(2) 3.3%, CCSD(T) 3.3% on 38. Cases that the two ωB97M functionals were probably fitted to don't count for those.", "check_of_the_search": "Of 139 random reactions that were searched again, with 2.5 times the effort and other random starts, 0 of 263 species and 2 of 32 saddles came out over 4 kJ/mol lower. The largest fall in a barrier was 41 kJ/mol (13%). The reaction enthalpies moved by a mean of 0.1 kJ/mol (0.04%). That leaves out 1 whose repeat hadn't ended.", "products_less_reactants": {"enthalpy_at_298_K_kJ_per_mol": {"ωB97M-V": 279.8, "PBE0-D3(BJ)": 275.0, "r²SCAN-D4": 270.5, "ωB97M(2)": 288.5, "CCSD(T)": 293.6}, "agreement": "The 5 values agree on its sign. They span 23 kJ/mol, or 8% of ωB97M-V's.", "its_parts_kJ_per_mol": {"ωB97M-V electronic energy": 288.4, "spin–orbit shift": 0.0, "PBE0-D3(BJ) zero-point energy": -9.8, "heating to 298 K": 1.2}, "PBE0-D3(BJ)_entropy_at_298_K_J_per_mol_K": 145, "ωB97M-V_Gibbs_energy_at_1_bar_kJ_per_mol": {"298 K": 237, "500 K": 206, "700 K": 175}, "D3(BJ)_dispersion's_part_of_PBE0's_value_kJ_per_mol": 4.4}, "the_broken_bond_in_PBE0-D3(BJ)": {"ligand": "GeH3", "distances_Å": {"Zn–Ge": 2.377}, "bond_order": 0.61, "relaxed_force_constant_N_per_m": 133, "ligand's_intrinsic_charge_e": -0.5, "ligand's_Bader_charge_e": -0.21, "electronic_energy_to_part_the_unrelaxed_fragments_kJ_per_mol": 291, "their_relaxation_afterwards_kJ_per_mol": {"the rest": -3, "the ligand": -5}}, "ceilings_on_the_rate": {"method": "A rough ceiling, as no path was searched: the equilibrium constant, times the rate at which the two products would rejoin if every collision of hard spheres 5 Å across did so, and at most kT/h. A barrier to rejoining, a change of spin or the need to line up makes the real rate lower, perhaps by powers of ten. It's the forward rate alone, in the high-pressure limit, so a small molecule at a reactor's pressure can be far slower, and a surface far faster. The rates aren't checked against measurements, and an error of 10 kJ/mol changes one 8-fold at 300 °C. The methods share their entropies, whose error can be tenfold too, and isn't in the spread.", "200 °C": {"log10_of_the_rate_per_s": {"ωB97M-V": -13.4, "PBE0-D3(BJ)": -12.8, "r²SCAN-D4": -12.4, "ωB97M(2)": -14.3, "CCSD(T)": -14.9}, "spread_across_methods_in_powers_of_ten": 2.5, "in_ωB97M-V": {"set_by": "the products' parting", "ΔH_kJ_per_mol": 278, "log10_of_the_prefactor_of_exp(−ΔH/RT)_per_s": 17.3}}, "300 °C": {"log10_of_the_rate_per_s": {"ωB97M-V": -8.0, "PBE0-D3(BJ)": -7.6, "r²SCAN-D4": -7.1, "ωB97M(2)": -8.8, "CCSD(T)": -9.2}, "spread_across_methods_in_powers_of_ten": 2.1, "in_ωB97M-V": {"set_by": "the products' parting", "ΔH_kJ_per_mol": 277, "log10_of_the_prefactor_of_exp(−ΔH/RT)_per_s": 17.2}}, "400 °C": {"log10_of_the_rate_per_s": {"ωB97M-V": -4.2, "PBE0-D3(BJ)": -3.8, "r²SCAN-D4": -3.5, "ωB97M(2)": -4.9, "CCSD(T)": -5.3}, "spread_across_methods_in_powers_of_ten": 1.8, "in_ωB97M-V": {"set_by": "the products' parting", "ΔH_kJ_per_mol": 275, "log10_of_the_prefactor_of_exp(−ΔH/RT)_per_s": 17.2}}}, "species": [{"species": "ZnMe(GeH3)", "name": "(germyl)(methyl)zinc", "formula": "CH6GeZn", "spin": "singlet", "starts_relaxed": {"by the learned potential": 16, "by DFT, until clearly higher": 1}, "in_PBE0-D3(BJ)": {"bonds_to_the_centre": [{"ligand": "Me", "count": 1, "distances_Å": {"Zn–C": 1.935}, "bond_order": 0.53, "relaxed_force_constant_N_per_m": 221, "ligand's_intrinsic_charge_e": -0.58}, {"ligand": "GeH3", "count": 1, "distances_Å": {"Zn–Ge": 2.377}, "bond_order": 0.61, "relaxed_force_constant_N_per_m": 133, "ligand's_intrinsic_charge_e": -0.5}], "angles_degrees": {"C–Zn–Ge": [180]}, "centre's_charge_e": {"intrinsic": 1.08, "Bader": 0.61}, "dipole_moment_D": 1.15, "highest_filled_level_eV": -7.03, "orbital_gap_eV": 6.33, "zero_point_energy_kJ_per_mol": 152.1, "entropy_at_298_K_J_per_mol_K": 339, "strongest_harmonic_infrared_bands_[cm⁻¹,km/mol]": [[568, 45], [795, 225], [895, 65], [2107, 254], [2112, 138]], "atoms_Å": "Zn 0.000 0.000 0.000; C 0.520 0.712 1.723; H -0.357 0.938 2.333; H 1.136 -0.006 2.269; H 1.097 1.632 1.607; Ge -0.635 -0.874 -2.118; H -2.018 -1.538 -2.095; H -0.703 0.202 -3.210; H 0.339 -1.943 -2.634"}}, {"species": "ZnMe", "name": "methylzinc", "formula": "CH3Zn", "spin": "doublet", "⟨S²⟩_in_ωB97M-V": 0.756, "starts_relaxed": {"by the learned potential": 16, "by DFT, until clearly higher": 3}, "in_PBE0-D3(BJ)": {"bonds_to_the_centre": [{"ligand": "Me", "count": 1, "distances_Å": {"Zn–C": 2.005}, "bond_order": 0.64, "relaxed_force_constant_N_per_m": 138, "ligand's_intrinsic_charge_e": -0.57}], "centre's_charge_e": {"intrinsic": 0.57, "Bader": 0.32}, "centre's_intrinsic_spin_population": 0.57, "dipole_moment_D": 0.25, "highest_filled_level_eV": -5.12, "orbital_gap_eV": 2.98, "zero_point_energy_kJ_per_mol": 89.6, "entropy_at_298_K_J_per_mol_K": 254, "strongest_harmonic_infrared_bands_[cm⁻¹,km/mol]": [[452, 9], [1099, 5], [1432, 8], [3048, 14], [3156, 14]], "atoms_Å": "Zn 0.000 0.000 0.000; C -0.576 1.167 -1.526; H -1.552 1.592 -1.293; H -0.636 0.559 -2.429; H 0.159 1.962 -1.656"}}, {"species": "GeH3", "name": "germyl radical", "formula": "H3Ge", "smiles": "[GeH3]", "spin": "doublet", "⟨S²⟩_in_ωB97M-V": 0.751}], "run_times": ["search over shapes, conformers and spins, with the learned potential OrbMol-v2, 3 runs (4 to 9 atoms): 14 to 18 s each on 4 vCPUs (AMD EPYC).", "PBE0-D3(BJ) relaxations and vibrations, in the DFT code, 3 runs (4 to 9 atoms): 45 to 85 s each on 4 vCPUs (AMD EPYC).", "single points in four functionals, with PBE0's charges and bond orders, in the DFT code, 3 runs (4 to 9 atoms): 15 to 80 s each on 4 vCPUs (AMD EPYC).", "CCSD(T) in a triple-zeta basis, and MP2 in a quadruple-zeta one, in the DFT code (9 atoms): 63 s on 8 vCPUs (AMD EPYC).", "CCSD(T) in a triple-zeta basis, and MP2 in a quadruple-zeta one, in the DFT code, 2 runs (4 to 5 atoms): 16 to 20 s each on 4 vCPUs (AMD EPYC).", "PBE0-D3(BJ) single points of the two unrelaxed fragments, in the DFT code (5 atoms): 5 s on 4 vCPUs (AMD EPYC)."]}